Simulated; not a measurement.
{"formula": "AgIBr5", "space_group": "P-1", "property": "electric field gradients and quadrupole couplings", "method": {"name": "r²SCAN+rVV10", "program": "dft", "known_error": "In our tests on 74 crystals, 83 quadrupole couplings of various elements lay typically 10% from the measured ones, and within 25% four times in five, though small ones can be far off."}, "notes": ["The gradients are for atoms at rest. Vzz is the tensor's principal value of largest size. A coupling is the size of eQVzz/h, for the isotope's tabulated quadrupole moment Q (Stone, IAEA, INDC(NDS)-0833, 2021). A site's number counts its element's sites in the structure's order.", "Spin–orbit coupling is left out, which can move the gradients at and beside I. In our tests it moved some heavy elements' by next to nothing, and Bi's in Bi₂Se₃ by over half."], "caution": "Some of these results are doubtful; see the notes after them.", "values": {"sites": {"Ag1": {"Vzz_1e21_V_per_m2": -2.26, "asymmetry": 0.98}, "Ag2": {"Vzz_1e21_V_per_m2": 3.04, "asymmetry": 0.71}, "I": {"Vzz_1e21_V_per_m2": -152, "asymmetry": 0.02, "isotope": "127I", "quadrupole_coupling_size_MHz": 2525, "highest_NQR_line_MHz": 757}, "Br1": {"Vzz_1e21_V_per_m2": 56.2, "asymmetry": 0.24, "Vzz_axis": "at 15° to its shortest bond (to Ag)", "isotope": "79Br", "quadrupole_coupling_size_MHz": 420, "highest_NQR_line_MHz": 212}, "Br2": {"Vzz_1e21_V_per_m2": 56.3, "asymmetry": 0.13, "Vzz_axis": "towards a neighbouring I", "isotope": "79Br", "quadrupole_coupling_size_MHz": 420, "highest_NQR_line_MHz": 211}, "Br3": {"Vzz_1e21_V_per_m2": 71.1, "asymmetry": 0.09, "Vzz_axis": "towards a neighbouring I", "isotope": "79Br", "quadrupole_coupling_size_MHz": 531, "highest_NQR_line_MHz": 266}, "Br4": {"Vzz_1e21_V_per_m2": 40.9, "asymmetry": 0.86, "Vzz_axis": "towards a neighbouring I", "isotope": "79Br", "quadrupole_coupling_size_MHz": 305, "highest_NQR_line_MHz": 170}, "Br5": {"Vzz_1e21_V_per_m2": -41.1, "asymmetry": 0.45, "Vzz_axis": "at 89° to its shortest bond (to Ag)", "isotope": "79Br", "quadrupole_coupling_size_MHz": 307, "highest_NQR_line_MHz": 159}}}, "structure": {"cell": {"a": 7.644, "b": 8.478, "c": 8.677, "alpha": 112.73, "beta": 107.77, "gamma": 97.11}, "sites": [["Ag", "1a", 0, 0, 0], ["Ag", "1g", 0, 0.5, 0.5], ["I", "2i", 0.2777, 0.1198, 0.548], ["Br", "2i", 0.0471, 0.6977, 0.8377], ["Br", "2i", 0.1996, 0.7654, 0.4195], ["Br", "2i", 0.2662, 0.1695, 0.8581], ["Br", "2i", 0.3534, 0.4757, 0.6518], ["Br", "2i", 0.336, 0.0831, 0.2286]], "relaxed_in": "r²SCAN+rVV10", "starting_structure": "a calculated one from the Alexandria database"}, "ground_state": {"method": "r²SCAN+rVV10", "program": "dft", "energy_above_hull_meV_per_atom": 46, "magnetic_order": "none"}, "notes_on_the_results": {"notes": ["By Löwdin's projections, Br1's p orbital along the axis of Vzz holds 1.50 electrons, and the two across it 1.95 each on average; Br2's p orbital along the axis of Vzz holds 1.44 electrons, and the two across it 1.94 each on average; Br3's p orbital along the axis of Vzz holds 1.33 electrons, and the two across it 1.96 each on average. These counts move charge from anions to cations, so they compare only between sites with like neighbours, and to about 0.03 electron. In our tests such counts followed large changes of a gradient, but not always those of about 10%.", "At Ag1, Ag2 and I, a coarser mesh of k-points may change the gradient by up to a quarter, or by 0.04 × 10²¹ V/m² where it is small.", "Where the asymmetry is near 1, Vzz's sign and axis say little.", "The remaining notes are on the crystal's structure and ground state.", "The crystal's relaxation moved far from the starting structure.", "The ground state's bands, in r²SCAN+rVV10, touch or overlap only slightly, and that functional can close a real gap."]}, "run_times": {"this_property": ["r²SCAN+rVV10 single point with electric field gradients, 2 runs (14 atoms): 46 s (210 k-points) and 65 s (490 k-points) on 16 vCPUs (Intel Xeon).", "r²SCAN+rVV10 single point (14 atoms, 210 k-points): 23 s on 16 vCPUs (AMD EPYC).", "Together these used 36 vCPU-minutes."]}}